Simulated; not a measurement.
{"formula": "Na3Ca2RuO6", "space_group": "C2/m", "property": "magnetocrystalline anisotropy and orbital moments", "method": {"name": "r²SCAN with spin–orbit coupling, in the projected form, by second variation", "program": "dft", "known_error": "On insulators with first-row d³ or high-spin d⁵ ions in our tests, it missed the measured anisotropy by up to 0.35 meV per magnetic atom. On eight of those in the DFT code, second variation missed by up to 0.13 meV, which was half of that crystal's measured value, and gave the wrong sign for one with a tiny anisotropy. r²SCAN has no unique form for spins that can tilt. On 60 random magnets with small cells, in the DFT code but with older PAW data and coarser k-meshes, the spin–orbit part in its multicollinear form, which we trust less, differed from the projected form's by a median of 21%, and had the other sign for 6. In the projected form, second variation came within 10% of self-consistent runs for 56 of the 58 of those that had both."}, "notes": ["With 4d and 5d ions we have set three insulators against measurements, whose sizes are uncertain by a factor of two or three. For SrRu₂O₆ and NaOsO₃ r²SCAN gave the measured easy axis, but a smaller size, by up to about five times, or fifteen with canting left out. For (NH₄)₂ReF₆, with rubidium standing in for its ammonium, it gave about twice the size that a powder's susceptibility suggests, and the other sign.", "The anisotropy is for 0 K, and includes the dipolar energy. We haven't tested the orbital moments against measurements.", "An element's sites are numbered as they come in the structure.", "The remaining notes are on the crystal's structure and ground state.", "r²SCAN can choose the wrong magnetic order, or give one to a crystal that really has none."], "caution": "Some of these results are doubtful; see the notes after them.", "structure": {"cell": {"a": 5.664, "b": 9.817, "c": 5.734, "beta": 109.45}, "sites": [["Na", "2a", 0, 0, 0], ["Na", "4g", 0, 0.3407, 0], ["Ca", "4h", 0, 0.1672, 0.5], ["Ru", "2d", 0, 0.5, 0.5], ["O", "4i", 0.279, 0, 0.7058], ["O", "8j", 0.2156, 0.3551, 0.7132]], "relaxed_in": "r²SCAN", "starting_structure": "a calculated one from the Alexandria database"}, "values": {"anisotropy_constant_MJ_per_m3": 0.14, "anisotropy_energy_meV_per_magnetic_atom": 0.13, "easy_axis": "[0.28 0 1]", "hard_axis": "[1 0 0.06]", "direction_is_clear_of_the_known_error": false, "orbital_moments_μB": {"spins along [0.28 0 1]": {"Ru": -0.015, "O1": 0.004, "O2": 0.005}, "spins along b": {"Ru": -0.014, "O1": 0.008, "O2": 0.003}}}, "ground_state": {"method": "r²SCAN", "program": "dft", "energy_above_hull_meV_per_atom": 0, "magnetic_order": "antiferromagnetic"}, "notes_on_the_results": {"notes": ["In the calculated order, spins are opposed in 2/3 of the Ru–Ru pairs at 5.67 Å and in all at 5.73 Å. The real crystal's pattern can be another.", "Spin–orbit coupling is added to the collinear state by second variation. In r²SCAN the spin moments within atomic spheres are Ru ±1.65, O1 ±0.13, O2 ±0.11 μB. Without spin–orbit coupling, and on a rough k-mesh, the gap is about 1.7 eV.", "The easiest direction comes out as [0.28 0 1]. Spins along b cost 0.134 meV per magnetic atom more, and along [1 0 0.06], the hardest, 0.206. The barrier between the first two is K = 0.142 MJ/m³, to within about 0.001 from the k-points and their smearing. In our tests on insulators semilocal functionals have missed by as much as this K, so which direction is easiest is in some doubt.", "In meV per magnetic atom, the energy along b less that along [0.28 0 1] is made of +0.131 from spin–orbit coupling in second variation and +0.002 from the dipolar fields between the atoms (without a sample's shape). Half the change in each element's spin–orbit energy is Na −0.003, Ca +0.016, Ru +0.121, O −0.002. That splits what two elements cause together equally between them, and would add up to the first part if second order were exact.", "Orbital moments are means over a site's atoms, projected on orthogonalised (Löwdin) atomic orbitals, in second variation, and positive where parallel to the atom's spin.", "The dipolar part is summed over the spin density of the run without spin–orbit coupling. It leaves out each atom's field on itself, taking an atom to be all the points that lie nearest to it. With touching spheres as the atoms, it would be +0.003 meV per magnetic atom, in place of +0.002.", "In its projected form, r²SCAN sees the spin density only along the direction that is being tested, so a tilt of the spins away from that direction has no exchange field.", "The finest k-mesh has 288 points, with a smearing of 0.05 eV. The directions are compared by their free energies at that smearing. The PAW data and the cutoff, of 594 eV, are the defaults of the DFT code.", "The remaining notes are on the crystal's structure and ground state.", "Without a U, the gap in r²SCAN of a compound with moments on an open d shell can be several times too narrow.", "The ground state leaves out spin–orbit coupling, which is strong on Ru, and can change or remove the moments, and with them the order and any gap."]}, "run_times": {"this_property": ["r²SCAN single point (24 atoms, 36 k-points, spin-polarised): 28 s on 4 vCPUs (Intel Xeon).", "NumPy and SciPy, dipolar sum over the spin density: 16 s on 4 vCPUs (Intel Xeon).", "r²SCAN single point with force-theorem magnetic anisotropy, continued from the converged state (24 atoms, 36 k-points, 288-point k-mesh for the non-self-consistent bands, spin-polarised): 4.6 min on 4 vCPUs (Intel Xeon).", "Together these used 21 vCPU-minutes."]}}